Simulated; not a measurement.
{"series": "Ions by the loss of X from TaF3X (X doubly bound), in the gas", "what_changes": "the ligand X", "about": "These values are gathered from the members' own records, and the series may have further members that aren't given here. A pair of members is compared in the methods that have both. The methods disagree on it if two put it in opposite orders, each by more than any stated margin, and it's otherwise too close to tell if one is within that margin. Signs are counted likewise. A percentage is null where the mean size is within the margin. Agreement between methods doesn't show that they're right.", "quantities": [{"quantity": "the threshold at 0 K of dissociative attachment, with the electron on what is lost, in eV", "methods_and_checks": ["A threshold is the least energy that an electron has to bring for the parts at rest, with no barrier or resonance calculated, and a negative one means that the step gives out energy. Single points in PySCF, in a triple-zeta basis with diffuse functions (quadruple zeta for CCSD(T)), on ωB97X-D3(BJ) structures, with a shared spin–orbit shift and, unless the value is vertical, zero-point energy. A member may never have been made. Each ion has the lowest form that any start reached. Other isomers weren't searched for, and may lie lower. Thresholds of attachment aren't checked against measurements."], "members": [{"member": "e⁻ + TaOF3 → TaF3 + O⁻ (X = O)", "ωB97M-V": 6.3, "PBE0-D3(BJ)": 6.53, "r²SCAN-D4": 6.76, "B2GP-PLYP-D3(BJ)": 6.7, "CCSD(T)": 6.55}, {"member": "e⁻ + Ta(NEt)F3 → TaF3 + NEt⁻ (X = NEt, ethylimido)", "note": "In the reference determinant of CCSD(T), NEt⁻ is a mixture of spins (⟨S²⟩ is 1.16, against 0.75 for a pure doublet), which makes CCSD(T) less sure.", "ωB97M-V": 5.41, "PBE0-D3(BJ)": 5.6, "r²SCAN-D4": 5.56, "B2GP-PLYP-D3(BJ)": 5.83, "CCSD(T)": 5.65}, {"member": "e⁻ + Ta(NtBu)F3 → TaF3 + NtBu⁻ (X = NtBu, tert-butylimido)", "ωB97M-V": 5.43, "PBE0-D3(BJ)": 5.67, "r²SCAN-D4": 5.64, "B2GP-PLYP-D3(BJ)": 5.91}], "agreement": {"margin": 0.05, "all methods": {"on_each_member's_sign": {"agree": 3, "disagree": 0}, "on_each_pair's_order": {"agree": 2, "disagree": 0, "too_close_to_tell": 1}}, "PBE0-D3(BJ) against ωB97M-V": {"on_each_member's_sign": {"agree": 3, "disagree": 0}, "on_each_pair's_order": {"agree": 2, "disagree": 0, "too_close_to_tell": 1}, "mean_difference": 0.22, "mean_absolute_difference_as_percent_of_the_mean_size": 3.9, "mean_absolute_difference_in_changes_between_members_as_percent_of_their_mean_size": 5.6}, "r²SCAN-D4 against ωB97M-V": {"on_each_member's_sign": {"agree": 3, "disagree": 0}, "on_each_pair's_order": {"agree": 2, "disagree": 0, "too_close_to_tell": 1}, "mean_difference": 0.273, "mean_absolute_difference_as_percent_of_the_mean_size": 4.8, "mean_absolute_difference_in_changes_between_members_as_percent_of_their_mean_size": 34.8}, "B2GP-PLYP-D3(BJ) against ωB97M-V": {"on_each_member's_sign": {"agree": 3, "disagree": 0}, "on_each_pair's_order": {"agree": 2, "disagree": 0, "too_close_to_tell": 1}, "mean_difference": 0.433, "mean_absolute_difference_as_percent_of_the_mean_size": 7.6, "mean_absolute_difference_in_changes_between_members_as_percent_of_their_mean_size": 9.0}, "CCSD(T) against ωB97M-V": {"on_each_member's_sign": {"agree": 2, "disagree": 0}, "on_each_pair's_order": {"agree": 1, "disagree": 0}, "mean_difference": 0.245, "mean_absolute_difference_as_percent_of_the_mean_size": 4.2, "mean_absolute_difference_in_changes_between_members_as_percent_of_their_mean_size": 1.1}}}, {"quantity": "the threshold at 0 K of dissociative ionisation, in eV", "methods_and_checks": ["A threshold is the least energy that an electron has to bring for the parts at rest, with no barrier or resonance calculated, and a negative one means that the step gives out energy. Single points in PySCF, in a triple-zeta basis with diffuse functions (quadruple zeta for CCSD(T)), on ωB97X-D3(BJ) structures, with a shared spin–orbit shift and, unless the value is vertical, zero-point energy. A member may never have been made. Each ion has the lowest form that any start reached. Other isomers weren't searched for, and may lie lower. The check that follows covers only the members that are marked as within it. On 16 measured thresholds of dissociative ionisation (of halomethanes, three hydrides and three carbonyls), ωB97M-V is off by a mean of 0.25 eV (2.1%), which passes the limit of 3% that was set beforehand, as do its trends."], "members": [{"member": "e⁻ + TaOF3 → TaF3⁺ + O + 2 e⁻ (X = O)", "ωB97M-V": 16.06, "PBE0-D3(BJ)": 16.0, "r²SCAN-D4": 16.22, "B2GP-PLYP-D3(BJ)": 16.27, "CCSD(T)": 16.21}, {"member": "e⁻ + Ta(NEt)F3 → TaF3⁺ + NEt + 2 e⁻ (X = NEt, ethylimido)", "ωB97M-V": 13.91, "PBE0-D3(BJ)": 13.89, "r²SCAN-D4": 13.83, "B2GP-PLYP-D3(BJ)": 14.22, "CCSD(T)": 14.13}, {"member": "e⁻ + Ta(NtBu)F3 → TaF3⁺ + NtBu + 2 e⁻ (X = NtBu, tert-butylimido)", "ωB97M-V": 14.0, "PBE0-D3(BJ)": 13.97, "r²SCAN-D4": 13.9, "B2GP-PLYP-D3(BJ)": 14.34}], "agreement": {"margin": 0.05, "all methods": {"on_each_member's_sign": {"agree": 3, "disagree": 0}, "on_each_pair's_order": {"agree": 3, "disagree": 0}}, "PBE0-D3(BJ) against ωB97M-V": {"on_each_member's_sign": {"agree": 3, "disagree": 0}, "on_each_pair's_order": {"agree": 3, "disagree": 0}, "mean_difference": -0.0367, "mean_absolute_difference_as_percent_of_the_mean_size": 0.3, "mean_absolute_difference_in_changes_between_members_as_percent_of_their_mean_size": 1.9}, "r²SCAN-D4 against ωB97M-V": {"on_each_member's_sign": {"agree": 3, "disagree": 0}, "on_each_pair's_order": {"agree": 3, "disagree": 0}, "mean_difference": -0.00667, "mean_absolute_difference_as_percent_of_the_mean_size": 0.8, "mean_absolute_difference_in_changes_between_members_as_percent_of_their_mean_size": 12.1}, "B2GP-PLYP-D3(BJ) against ωB97M-V": {"on_each_member's_sign": {"agree": 3, "disagree": 0}, "on_each_pair's_order": {"agree": 3, "disagree": 0}, "mean_difference": 0.287, "mean_absolute_difference_as_percent_of_the_mean_size": 2.0, "mean_absolute_difference_in_changes_between_members_as_percent_of_their_mean_size": 6.0}, "CCSD(T) against ωB97M-V": {"on_each_member's_sign": {"agree": 2, "disagree": 0}, "on_each_pair's_order": {"agree": 1, "disagree": 0}, "mean_difference": 0.185, "mean_absolute_difference_as_percent_of_the_mean_size": 1.2, "mean_absolute_difference_in_changes_between_members_as_percent_of_their_mean_size": 3.3}}}, {"quantity": "the threshold at 0 K of dissociative attachment, with the electron on what remains, in eV", "methods_and_checks": ["A threshold is the least energy that an electron has to bring for the parts at rest, with no barrier or resonance calculated, and a negative one means that the step gives out energy. Single points in PySCF, in a triple-zeta basis with diffuse functions (quadruple zeta for CCSD(T)), on ωB97X-D3(BJ) structures, with a shared spin–orbit shift and, unless the value is vertical, zero-point energy. A member may never have been made. Each ion has the lowest form that any start reached. Other isomers weren't searched for, and may lie lower. Thresholds of attachment aren't checked against measurements."], "members": [{"member": "e⁻ + TaOF3 → TaF3⁻ + O (X = O)", "ωB97M-V": 7.08, "PBE0-D3(BJ)": 7.16, "r²SCAN-D4": 7.48, "B2GP-PLYP-D3(BJ)": 7.35, "CCSD(T)": 7.17}, {"member": "e⁻ + Ta(NEt)F3 → TaF3⁻ + NEt (X = NEt, ethylimido)", "ωB97M-V": 4.93, "PBE0-D3(BJ)": 5.05, "r²SCAN-D4": 5.09, "B2GP-PLYP-D3(BJ)": 5.3, "CCSD(T)": 5.1}, {"member": "e⁻ + Ta(NtBu)F3 → TaF3⁻ + NtBu (X = NtBu, tert-butylimido)", "ωB97M-V": 5.02, "PBE0-D3(BJ)": 5.12, "r²SCAN-D4": 5.16, "B2GP-PLYP-D3(BJ)": 5.42}], "agreement": {"margin": 0.05, "all methods": {"on_each_member's_sign": {"agree": 3, "disagree": 0}, "on_each_pair's_order": {"agree": 3, "disagree": 0}}, "PBE0-D3(BJ) against ωB97M-V": {"on_each_member's_sign": {"agree": 3, "disagree": 0}, "on_each_pair's_order": {"agree": 3, "disagree": 0}, "mean_difference": 0.1, "mean_absolute_difference_as_percent_of_the_mean_size": 1.8, "mean_absolute_difference_in_changes_between_members_as_percent_of_their_mean_size": 1.9}, "r²SCAN-D4 against ωB97M-V": {"on_each_member's_sign": {"agree": 3, "disagree": 0}, "on_each_pair's_order": {"agree": 3, "disagree": 0}, "mean_difference": 0.233, "mean_absolute_difference_as_percent_of_the_mean_size": 4.1, "mean_absolute_difference_in_changes_between_members_as_percent_of_their_mean_size": 12.1}, "B2GP-PLYP-D3(BJ) against ωB97M-V": {"on_each_member's_sign": {"agree": 3, "disagree": 0}, "on_each_pair's_order": {"agree": 3, "disagree": 0}, "mean_difference": 0.347, "mean_absolute_difference_as_percent_of_the_mean_size": 6.1, "mean_absolute_difference_in_changes_between_members_as_percent_of_their_mean_size": 6.0}, "CCSD(T) against ωB97M-V": {"on_each_member's_sign": {"agree": 2, "disagree": 0}, "on_each_pair's_order": {"agree": 1, "disagree": 0}, "mean_difference": 0.13, "mean_absolute_difference_as_percent_of_the_mean_size": 2.2, "mean_absolute_difference_in_changes_between_members_as_percent_of_their_mean_size": 3.7}}}]}